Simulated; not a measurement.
{"title": "PH₂C(CH₃)₃(g) → PH₂* + C(CH₃)₃*, at the two atoms of one dimer (bare Si and bare Si) on otherwise H-covered Si(001)-2×1", "sort": "dissociative adsorption", "process": "epitaxy on Si from the vapour, or its doping, pretreatment or contamination", "equation": "PH₂C(CH₃)₃(g) → PH₂* + C(CH₃)₃*", "surface": "H-covered Si(001)-2×1: rows of dimers, eight to a cell. Each dangling bond bears H, except at the reacting site. The site is the two atoms of one dimer (Si and Si), which are bare. What it costs to uncover a site isn't counted. In the equation, * marks a group on the surface.", "molecules": ["tert-butylphosphine"], "series": [{"series": "dissociative adsorption, as the reaction changes (crystal: Si; face: (001)-2×1; cover of the other sites: H; at the two atoms of one dimer (bare Si and bare Si))", "what_changes": "the reaction", "here": "PH₂C(CH₃)₃(g) → PH₂* + C(CH₃)₃*"}, {"series": "dissociative adsorption, as the crystal changes (reaction: PH₂C(CH₃)₃(g) → PH₂* + C(CH₃)₃*; face: (001)-2×1; cover of the other sites: H; site: the two atoms of one dimer)", "what_changes": "the crystal", "here": "Si, at the two atoms of one dimer (bare Si and bare Si)"}, {"series": "dissociative adsorption, as the face changes (reaction: PH₂C(CH₃)₃(g) → PH₂* + C(CH₃)₃*; crystal: Si; cover of the other sites: H)", "what_changes": "the face", "here": "(001)-2×1, at the two atoms of one dimer (bare Si and bare Si)"}, {"series": "dissociative adsorption, as the cover of the other sites changes (reaction: PH₂C(CH₃)₃(g) → PH₂* + C(CH₃)₃*; crystal: Si; face: (001)-2×1; at the two atoms of one dimer (bare Si and bare Si))", "what_changes": "the cover of the other sites", "here": "H"}, {"series": "dissociative adsorption, as the site changes (reaction: PH₂C(CH₃)₃(g) → PH₂* + C(CH₃)₃*; crystal: Si; face: (001)-2×1; cover of the other sites: H)", "what_changes": "the site", "here": "at the two atoms of one dimer (bare Si and bare Si)"}], "method": {"slab": "The slab has 7 atomic layers, and was built at the bulk's r²SCAN+rVV10 lattice constants. Its lowest two layers are held, as is the underside's ending of H. The top's reconstruction and cover were chosen, and weren't tested against others. For this record DFT relaxed all but the 64 held atoms of the slab's 158 (Si₁₁₂H₄₆), in a periodic cell of 15.37 by 15.37 Å at 90° (2.36 nm²) that is 27.5 Å high.", "dft": "Plane-wave PAW DFT in our DFT code, with a cutoff of 510 eV (around which the plane waves fade out), the single k-point (0.25, 0.25), Gaussian smearing of 0.02 eV and a dipole correction. Each gas is one molecule in a box, at the same cutoff. Structures were converged on r²SCAN+rVV10's own forces, to 0.03 eV/Å unless a doubt says otherwise, by our optimiser, in which a learned potential only chooses the next point. Each energy is then a single point with a search for lower electronic states, magnetic ones included. The values in HSE06-D3(BJ), rev-vdW-DF2, RPBE and ωB97M-V are such single points on r²SCAN+rVV10's structures, and not those methods' own minima or saddles. RPBE has no dispersion term, so can put a state that dispersion binds, as it does a large adsorbed molecule, far too high.", "search": "Paths were searched with the potential PET-MAD (PET-MAD-S 1.6, learned from r²SCAN without spin), with D3(BJ) added. From 2 choices of reacting atoms it relaxed 328 poses with the bonds half made, tried to climb from 46 of them to saddles, and drove the bonds from 78 other starts, and found 3 paths, repeats included. One of the lowest paths was then tried in DFT. A path, or another reaction altogether, may exist.", "warnings": "The optimiser's points go through the program's interface for dynamics, which can warn of a trajectory's energy whenever the search jumps to an unrelated structure. A real change of electronic state at a given structure shows against its single point, and is then listed as a doubt."}, "known_errors": ["This sort of step missed our check against measurements. Against 3 measured activation energies of hydrides' and HCl's sticking on Si(001) and Ge(001), with zero-point terms added and the lowest of our mechanisms for each, r²SCAN+rVV10 was off by 0.33 eV on average (98% of their mean size), and too low in each. On the same structures the error was 0.26 eV (77%) in HSE06-D3(BJ), 0.21 eV (62%) in rev-vdW-DF2, 0.19 eV (57%) in RPBE. An apparent activation energy of sticking is only a rough measure of the saddle's energy from the gas.", "In 94 random steps of this kind, a second search with two to four times the tries found a path more than 0.1 eV lower, or one with no barrier, in 6, where barriers averaged 1.0 eV. Six slower ones hadn't ended, and neither search can find a mechanism that wasn't among its routes.", "On our structures, mostly of non-metals, VASP's single points repeated 133 of r²SCAN+rVV10's barriers to 0.008 eV on average (1% of their mean size), and 159 reaction energies to 0.012 eV (1%). A finer k-mesh moved such values by under 0.01 eV on average (under 1%), and by 0.17 eV at most.", "Energies are electronic ones, extrapolated to no smearing, with no zero-point, thermal or entropy terms and no spin–orbit coupling. They hold for this slab and coverage, and the slab's size wasn't varied for this case."], "reacting_bonds": {"where_the_product's_search_began": "PH₂ goes to a surface Si atom and C(CH₃)₃ to the other", "bonds_to_form": ["P159–Si11", "C160–Si12"], "bonds_to_break": ["P159–C160"]}, "outcome": "No path for this step was found, so the barrier is unknown. One search ended thus: “It reacted in another way first.” The product is the lowest that a separate search with the potential found, relaxed by DFT.", "values": [{"quantity": "barrier", "definition": "No path was found.", "eV": null}, {"quantity": "adsorption energy", "definition": "The energy of the adsorbed complex less that of the reactants apart. It's negative where the gas binds. In that state Si11–P159 formed already, though none of the step's bonds has parted. Only places near the reacting sites were searched.", "eV": {"r²SCAN+rVV10": -1.64, "HSE06-D3(BJ)": -1.83, "rev-vdW-DF2": -1.48, "RPBE": -0.59}, "agreement": "The slab's 3 methods with dispersion agree on the sign, and span 0.35 eV, or 21% of r²SCAN+rVV10's value. RPBE, without dispersion, has the same sign as r²SCAN+rVV10."}, {"quantity": "reaction energy", "definition": "The energy of the surface after the step less that of the reactants apart. It's negative where the step releases energy.", "eV": {"r²SCAN+rVV10": -2.79, "HSE06-D3(BJ)": -2.95, "rev-vdW-DF2": -2.56, "RPBE": -1.52}, "agreement": "The slab's 3 methods with dispersion agree on the sign, and span 0.39 eV, or 14% of r²SCAN+rVV10's value. RPBE, without dispersion, has the same sign as r²SCAN+rVV10."}], "notes": ["HSE06-D3(BJ)'s values are less sure, since the program warned of the surface before the step (dispersion reference change)."], "states": {"about": "All of these are r²SCAN+rVV10's, unless a key names another method. An atom's number is its place in the cell, and a bonded neighbour is any atom within about 1.3 times the sum of the covalent radii, which at a saddle can be a mere contact. Energies count from the surface before the step, with any arriving gas far away. Stiff vibrations are the harmonic ones above 1300 cm⁻¹, of the atoms around the reacting bonds alone. Bader's charges are left out where their basins were doubtful, and on a slab with covalent bonds between like atoms, where their signs can mislead. Löwdin's are on another scale, and are too positive by the electrons that their orbitals miss, as their mean shows. A slab's gap and edges are those of the whole thin slab at its k-points, surface states and underside included, so they aren't the material's own. Those points omit Γ, so they can overstate even the slab's gap, and serve only to compare states. Where a molecule has no bound empty level, its LUMO is a state of its box. The dipole is the whole cell's, and is positive where its positive end is on top.", "in_order": [{"state": "the surface before the step", "is": "a minimum", "bonded_neighbours_Å": {"Si11": "Si12 2.30, Si23 2.38, Si27 2.38", "Si12": "Si11 2.30, Si28 2.33, Si24 2.33"}, "loewdin_charges_e": {"Si11": -0.14, "Si12": 0.22, "mean of all atoms": 0.04}, "gap_eV": {"r²SCAN+rVV10": 1.17, "HSE06-D3(BJ)": 1.56}, "band_edges_from_the_vacuum_eV": {"r²SCAN+rVV10": {"highest_filled": -5.15, "lowest_empty": -3.97}, "HSE06-D3(BJ)": {"highest_filled": -5.33, "lowest_empty": -3.77}}, "dipole_e_Å": 0.14}, {"state": "the arriving gas", "is": "a molecule of PC₄H₁₁", "lengths_Å": {"P159–C160": 1.88}, "stiff_vibrations_per_cm": [2367, 2375], "bonded_neighbours_Å": {"P159": "H174 1.42, H173 1.42, C160 1.88", "C160": "C165 1.53, C169 1.53, C161 1.53, P159 1.88"}, "loewdin_charges_e": {"P159": 0.2, "C160": -0.04, "mean of all atoms": 0.03}, "homo_lumo_gap_eV": {"r²SCAN+rVV10": 5.8, "HSE06-D3(BJ)": 6.06}}, {"state": "the adsorbed complex", "is": "a minimum off the path, the lowest that was found with the gas whole, which may lie at another site", "energy_eV": -1.64, "lengths_Å": {"P159–C160": 1.85, "P159–Si11": 2.28, "P159–Si12": 3.33}, "stiff_vibrations_per_cm": [2443, 2461], "bonded_neighbours_Å": {"Si11": "P159 2.28, Si27 2.36, Si23 2.36, Si12 2.41", "Si12": "Si28 2.38, Si24 2.38, Si11 2.41", "P159": "H174 1.41, H173 1.41, C160 1.85, Si11 2.28", "C160": "C161 1.53, C165 1.53, C169 1.53, P159 1.85"}, "loewdin_charges_e": {"Si11": 0.1, "Si12": -0.27, "P159": 0.61, "C160": -0.06, "mean of all atoms": 0.04}, "gap_eV": {"r²SCAN+rVV10": 1.54, "HSE06-D3(BJ)": 1.95}, "dipole_e_Å": 0.94}, {"state": "the surface after the step", "is": "a minimum", "energy_eV": -2.79, "lengths_Å": {"P159–Si11": 2.28, "C160–Si12": 1.93, "P159–C160": 4.13}, "stiff_vibrations_per_cm": [2361, 2374], "bonded_neighbours_Å": {"Si11": "P159 2.28, Si27 2.35, Si23 2.35, Si12 2.42", "Si12": "C160 1.93, Si24 2.37, Si28 2.38, Si11 2.42", "P159": "H174 1.42, H173 1.42, Si11 2.28", "C160": "C161 1.53, C165 1.53, C169 1.53, Si12 1.93"}, "loewdin_charges_e": {"Si11": 0.12, "Si12": 0.32, "P159": -0.02, "C160": -0.11, "mean of all atoms": 0.04}, "gap_eV": {"r²SCAN+rVV10": 1.96, "HSE06-D3(BJ)": 2.42}, "band_edges_from_the_vacuum_eV": {"r²SCAN+rVV10": {"highest_filled": -5.28, "lowest_empty": -3.32}, "HSE06-D3(BJ)": {"highest_filled": -5.53, "lowest_empty": -3.12}}, "dipole_e_Å": 0.32}]}, "structures": {"about": "Positions in Å of the reacting groups and the atoms that hold them, with the vacuum along +z. The slab is periodic in its plane, so two bonded atoms may be printed a cell apart. The minima and saddles are r²SCAN+rVV10's.", "the surface before the step": "Si11 8.26 7.69 15.19; Si12 10.46 7.69 14.53; Si23 7.80 5.81 13.80; Si24 11.43 5.71 13.77; Si27 7.80 9.57 13.80; Si28 11.43 9.66 13.77", "the surface after the step": "Si11 8.35 7.69 14.99; Si12 10.76 7.67 15.09; Si23 7.79 5.77 13.76; Si24 11.40 5.79 13.79; Si27 7.80 9.62 13.74; Si28 11.42 9.58 13.83; P159 7.33 7.92 17.01; C160 11.44 7.56 16.89; C161 12.89 7.09 16.81; H162 13.35 7.08 17.80; H163 12.98 6.09 16.39; H164 13.48 7.77 16.18; C165 11.39 8.93 17.58; H166 11.69 8.82 18.63; H167 12.08 9.63 17.11; H168 10.39 9.36 17.56; C169 10.62 6.56 17.72; H170 11.14 6.36 18.66; H171 9.64 6.97 17.96; H172 10.48 5.60 17.21; H173 6.03 8.02 16.43; H174 7.20 6.53 17.27"}, "run_times": ["relaxations with the learned potential PET-MAD and D3(BJ) (158 atoms): 36 s on 8 vCPUs (Intel Xeon).", "search for the step's paths with the learned potential PET-MAD and D3(BJ), 2 runs (174 atoms): 11,869 to 29,254 s each on 16 vCPUs (AMD EPYC).", "r²SCAN+rVV10 relaxation in our DFT code, with the learned potential PET-MAD choosing the steps, 6 runs (158 to 174 atoms): 67 to 153 s each on 16 vCPUs (AMD EPYC, Intel Xeon).", "r²SCAN+rVV10 single point in our DFT code, with a search for lower electronic states, 6 runs (158 to 174 atoms): 107 to 470 s each on 16 vCPUs (AMD EPYC, Intel Xeon).", "r²SCAN+rVV10 relaxation of a molecule in our DFT code, with the learned potential PET-MAD choosing the steps (16 atoms): 19 s on 8 vCPUs (AMD EPYC).", "r²SCAN+rVV10 single point of a molecule in our DFT code, with a search for lower electronic states (16 atoms): 26 s on 8 vCPUs (AMD EPYC).", "r²SCAN+rVV10 search for saddles and their ends in our DFT code, with the learned potential PET-MAD choosing the steps, 2 runs (174 atoms): 1,871 to 6,099 s each on 16 vCPUs (AMD EPYC).", "search for the lowest product with the learned potential PET-MAD and D3(BJ) (174 atoms): 519 s on 16 vCPUs (AMD EPYC).", "rev-vdW-DF2 single point of a molecule in our DFT code, with a search for lower electronic states (16 atoms): 16 s on 8 vCPUs (AMD EPYC).", "RPBE single point of a molecule in our DFT code, with a search for lower electronic states (16 atoms): 11 s on 8 vCPUs (AMD EPYC).", "HSE06-D3(BJ) single point of a molecule in our DFT code, with a search for lower electronic states (16 atoms): 23 s on 8 vCPUs (AMD EPYC).", "rev-vdW-DF2 single point in our DFT code, with a search for lower electronic states, 4 runs (158 to 174 atoms): 67 to 92 s each on 16 vCPUs (AMD EPYC).", "RPBE single point in our DFT code, with a search for lower electronic states, 4 runs (158 to 174 atoms): 57 to 219 s each on 16 vCPUs (AMD EPYC, Intel Xeon).", "HSE06-D3(BJ) single point in our DFT code, with a search for lower electronic states (158 atoms): 22 s on one H200.", "HSE06-D3(BJ) single point in our DFT code, with a search for lower electronic states, 2 runs (174 atoms): 683 to 1,497 s each on 16 vCPUs (AMD EPYC, AMD EPYC 9755).", "r²SCAN+rVV10 force constants by finite differences in our DFT code, 4 runs (158 to 174 atoms): 352 to 2,631 s each on 16 vCPUs (AMD EPYC, Intel Xeon).", "r²SCAN+rVV10 force constants by finite differences in our DFT code (16 atoms): 229 s on 8 vCPUs (AMD EPYC).", "a run of our DFT code that needed more memory (174 atoms): 1,360 s on 16 vCPUs (Intel Xeon).", "ωB97M-V single point in our DFT code, with a search for lower electronic states (174 atoms): 3,897 s on 32 vCPUs (Intel Xeon).", "HSE06-D3(BJ) single point in our DFT code, with a search for lower electronic states (174 atoms): 24 s on one H100.", "ωB97M-V single point in our DFT code, with a search for lower electronic states (174 atoms): 80 s on one H100."]}